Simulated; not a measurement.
{"material": "amorphous Co₆₁Fe₂₃P₁₆", "nominal_atomic_percent": {"Co": 61.0, "Fe": 23.0, "P": 16.0}, "how_its_cells_were_made": "The learned potential PET-OMat-S 1.0 cooled 4 melts of about 100 atoms (starting temperature 1600 to 1800 K) at 18 to 20 K/ps, with its pressure corrected to DFT's, to 45% of their starting temperature, and then to 300 K in a few ps. VASP, in r²SCAN at one k-point, with collinear spin from a ferromagnetic start, then relaxed each glass's atoms and volume at 0 K. So fast a quench leaves more disorder than a real glass has, and the composition may really crystallise or unmix.", "cell": "Number 2 of 4. One cell's values scatter about the glass's.", "atoms_in_the_cell": {"Co": 62, "Fe": 23, "P": 16}, "structure": {"method": "A learned potential's quench, relaxed in r²SCAN by VASP.", "cubic_cell_side_angstrom": 10.424, "positions_angstrom": {"Co": [[3.34, 2.09, 1.31], [2.35, 4.62, 5.54], [9.85, 3.08, 2.14], [8.67, 6.98, 0.71], [3.69, 5.67, 1.23], [0.75, 9.13, 6.36], [8.64, 0.99, 1.33], [5.68, 0.46, 7.81], [4.82, 4.83, 5.26], [9.26, 2.61, 9.96], [7.06, 5.49, 5.12], [10.36, 5.46, 1.55], [9.03, 9.43, 7.72], [6.16, 5.52, 0.9], [9.91, 5.65, 9.4], [10.42, 4.75, 6.05], [5.48, 1.05, 4.91], [3.33, 8.04, 10.29], [7.5, 7.56, 6.65], [0.85, 7.98, 1.49], [8.36, 5.3, 7.31], [9.05, 0.67, 5.48], [5.42, 3.94, 9.23], [3.38, 10.14, 8.57], [9.89, 0.33, 9.71], [10.15, 6.91, 3.48], [7.85, 6.39, 2.79], [1.83, 3.93, 1.56], [3.38, 6.72, 4.39], [3.08, 0.1, 4.53], [2.01, 7.86, 8.23], [5.4, 9.62, 10.18], [0.83, 1.67, 0.98], [0.77, 3.82, 9.96], [3.91, 6.04, 9.08], [1.84, 1.63, 9.31], [9.0, 4.57, 3.88], [5.04, 8.97, 4.2], [1.59, 9.71, 10.29], [2.06, 10.36, 2.23], [6.09, 7.27, 9.57], [3.42, 8.29, 2.42], [4.68, 0.0, 2.31], [3.42, 2.54, 5.51], [5.35, 7.27, 5.7], [3.47, 6.37, 6.82], [7.01, 9.74, 5.88], [1.66, 2.13, 3.3], [0.93, 4.51, 3.72], [1.55, 5.53, 8.0], [8.31, 3.22, 5.98], [8.96, 8.79, 2.55], [1.55, 3.22, 7.4], [5.75, 2.91, 6.78], [6.52, 4.32, 2.92], [10.03, 0.73, 3.22], [1.87, 0.95, 6.75], [6.56, 8.62, 1.97], [9.28, 8.74, 5.07], [3.76, 2.15, 8.01], [7.66, 5.07, 9.66], [8.12, 2.26, 3.58]], "Fe": [[7.39, 10.4, 3.59], [4.74, 8.24, 7.88], [9.82, 1.55, 7.63], [1.4, 8.66, 3.85], [1.72, 6.12, 10.4], [3.09, 8.59, 5.99], [3.53, 4.18, 3.31], [3.06, 3.81, 9.73], [0.01, 2.63, 4.95], [0.01, 8.03, 9.64], [7.58, 0.86, 9.31], [7.24, 7.95, 4.28], [5.42, 6.5, 3.27], [10.11, 7.17, 7.3], [6.01, 5.67, 7.62], [1.24, 6.81, 5.49], [1.95, 6.29, 2.65], [8.22, 7.22, 8.81], [5.08, 1.69, 9.98], [8.11, 9.17, 0.07], [5.83, 2.15, 2.49], [7.53, 3.15, 8.36], [7.13, 2.9, 0.62]], "P": [[5.06, 7.38, 1.05], [3.92, 4.22, 7.34], [4.0, 0.42, 6.49], [10.37, 9.96, 1.31], [3.46, 0.06, 0.42], [0.91, 0.34, 4.88], [6.61, 0.37, 1.17], [9.05, 6.41, 5.34], [7.48, 1.33, 6.89], [8.3, 4.66, 1.44], [9.9, 3.87, 8.01], [3.85, 1.78, 3.45], [4.83, 3.77, 1.07], [6.44, 3.2, 4.76], [0.96, 10.07, 8.26], [6.88, 9.11, 8.35]]}}, "density": {"method": "The volume that VASP's r²SCAN gave after the learned potential's quench.", "known_error": "Against 31 measured amorphous metals it was 3% high on average, and its root-mean-square error in a change was 9%.", "g_per_cm3": 7.97}}